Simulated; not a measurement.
{"step": "SiClF2* → SiClF* + F*", "face": "NiSi₂(111)", "about": "Part of a network of reactions for the thermal atomic layer deposition of NiSi2 on itself. The slab was cut from the crystal at rev-vdW-DF2's lattice (a = 5.437 Å), and is 10.9 Å thick, with its lowest 50% of atoms held and Si outermost. In rev-vdW-DF2 it had the lowest surface energy of 18 endings of 9 low-index faces that aren't polar, each in its smallest cell, at chemical potentials midway between those of the film's equilibria with its two neighbouring solids. In rev-vdW-DF2's tests of this slab with Cl, CO and an adatom, a finer k-mesh than the energies' moved an energy of adsorption by up to 0.02 eV (2.5%), a wider cell (where the site was the same) by 0.009 eV (1.1%), and more held layers by 0.01 eV (1.2%), where the percentages are of those energies' mean size.", "method": "Plane-wave PAW DFT in our DFT code. rev-vdW-DF2 made the structures and vibrations, from starts that learned potentials proposed, and r²SCAN+rVV10, optB88-vdW and RPBE are single points on those structures. optB88-vdW is close kin to rev-vdW-DF2, so their agreement shows little, and RPBE has no dispersion, so it binds large fragments too weakly. A star marks what is adsorbed. Each fragment is alone in its cell on a clean face, where a film that grows is crowded and rough. Energies are electronic, with no zero-point energy unless they say so. The slab is Ni36Si72, with its lowest 54 atoms held, in a cell of 1.15 nm² by 27.5 Å, with a dipole correction. Its k-mesh is 2×2 shifted for structures and 3×3 shifted for energies, which are extrapolated from a Gaussian smearing of 0.2 eV. Each energy had a search for lower electronic states. rev-vdW-DF2's also tested for a magnet, and the other methods have spin only where it found one. Wavenumbers are with the slab held still, so by the reduced mass the stretch of a bond to one of its atoms is too low, by up to about half where that atom is much the lighter. Reactants and products are each at their lowest found, and apart, from runs that aren't among those timed here. Atoms count as bonded within 1.22 times the sum of their covalent radii plus 0.1 Å, and hollows of different stacking aren't told apart.", "search": "The learned potential PET-MAD began 18 scans and 40 guesses with the bonds half made, and refined the lowest, which it also tried at 24 other places. Another learned potential climbed from 32 copies of the lowest tops. DFT tried 3 of the lowest paths, and a lower one may exist. Moves between sites and conformers are taken to be faster than the step. One calculator jumped between all these structures, which is the likely cause of any warning on its trajectory's energy.", "known_errors": ["Against 15 barriers of small molecules on Ru, Rh, Ir and NiAl, derived from measurements (three are those of functionals that match molecular beams, one of them RPBE), the mean absolute error was 0.41 eV (46% of the mean size) in rev-vdW-DF2, 0.50 (55%) in r²SCAN+rVV10, 0.35 (39%) in optB88-vdW and 0.16 (18%) in RPBE. On average rev-vdW-DF2 put the 7 from the gas 0.56 eV (77%) too low, the 5 splittings on the surface 0.29 eV (31%) too low and the 3 recombinations 0.28 eV (22%) too high. In rev-vdW-DF2, 29 differences between them of over 0.2 eV (0.87 on average) were 58% off, and 86% had the right sign. So rev-vdW-DF2 missed our pass mark (0.2 eV and 25%, with differences under 50% off and 85% right in sign). RPBE met it. Trends between faces are barely tested. No measured case had a halogen, a precursor or a large ligand, or was on Mo or a silicide.", "A random 162 steps were searched again on PET-MAD alone, about three times as hard and from another seed. In rev-vdW-DF2 its top was over 0.1 eV lower (about 14% of a typical barrier) in 24, and that much higher in 11. Only 10 of the lower ones were converged saddles that lead to the products, and those were at most 0.5 eV lower.", "As a test of the program alone, VASP made r²SCAN+rVV10 single points on the same structures for 1099 steps of smaller fragments without spin. Its barriers differed from our DFT code's by a mean 0.004 eV (0.6% of their mean size), and by at most 0.03."], "outcome": "The top is a saddle that was converged on DFT's forces, with a negative curvature along its mode. DFT relaxations from its two sides gave the structures before and after it. Those could stop at 0.05 eV/Å, so either may be a shelf and no true minimum.", "top_above_the_reactants_eV": {"rev-vdW-DF2": 1.0, "r²SCAN+rVV10": 1.1, "optB88-vdW": 1.07, "RPBE": 1.17, "range": "0.17 eV, 16% of their mean size (0.10 eV without RPBE)"}, "reaction_energy_eV": {"rev-vdW-DF2": 0.26, "r²SCAN+rVV10": 0.37, "optB88-vdW": 0.28, "RPBE": 0.25, "range": "0.12 eV, 41% of their mean size (0.11 eV without RPBE)", "signs": "agree"}, "rates": {"about": "By transition-state theory, at kT/h over the highest in free energy of the top and the two sides, with no tunnelling, diffusion or count of equivalent paths. Where two fragments meet, a constant is per site, and is to be multiplied by both coverages. The adsorbate's atoms vibrate harmonically on a rigid slab, with imaginary modes and those under 50 cm⁻¹ raised to that, which understates the entropy of what is loosely bound.", "°C": [200, 300, 400], "forward": {"rev-vdW-DF2_zero_point_change_to_the_top_eV": -0.03, "rev-vdW-DF2_prefactor_over_the_top_at_300_°C_per_s": "1.7e+12", "log10_rate_constant_per_s": {"rev-vdW-DF2": [1.9, 3.7, 5.0], "r²SCAN+rVV10": [0.9, 2.9, 4.3], "optB88-vdW": [1.1, 3.1, 4.5], "RPBE": [0.1, 2.3, 3.8], "range": [1.8, 1.4, 1.2], "range_without_RPBE": [1.0, 0.8, 0.7]}}, "backward": {"rev-vdW-DF2_zero_point_change_to_the_top_eV": 0.0, "rev-vdW-DF2_prefactor_over_the_top_at_300_°C_per_s": "1.6e+12", "log10_rate_constant_per_s": {"rev-vdW-DF2": [4.4, 5.8, 6.7], "r²SCAN+rVV10": [4.5, 5.8, 6.8], "optB88-vdW": [3.8, 5.2, 6.3], "RPBE": [2.5, 4.2, 5.4], "range": [2.0, 1.6, 1.4], "range_without_RPBE": [0.7, 0.6, 0.5]}}}, "in_rev-vdW-DF2": {"apart": {"SiClF2*": "Si to 1 Si", "F*": "F to 1 Si", "SiClF*": "Si to 2 Si"}, "along_the_path": {"before": {"eV_against_the_top_on_the_structures_mesh": -0.48, "parting_Si2–F3_Å": 1.61, "bonded": "Si to 1 Ni and 1 Si"}, "top": {"eV_against_the_top_on_the_structures_mesh": 0.0, "parting_Si2–F3_Å": 1.82, "bonded": "Si to 1 Ni and 2 Si; F to 1 Si"}, "after": {"eV_against_the_top_on_the_structures_mesh": -0.45, "parting_Si2–F3_Å": 3.2, "bonded": "Si to 1 Ni and 1 Si; F to 1 Si"}}, "at_the_top": {"bonds_to_the_slab_Å": {"Si2–Ni(s)": [2.37], "Si2–Si(s)": [2.46, 2.81], "F3–Si(s)": [1.96]}, "own_bonds_Å": {"F1–Si2": 1.62, "Si2–F3": 1.82, "Si2–Cl4": 2.06}, "bader_charge_e": -0.39, "bader_charges_e": {"F1": -0.85, "Si2": 2.08, "F3": -0.88, "Cl4": -0.73}, "work_function_eV": {"clean": 4.74, "with_it": 5.06}, "d_band_centre_of_the_bonded_atoms_when_clean_eV": -2.67, "largest_move_of_a_slab_atom_Å": 0.12, "wavenumbers_cm-1": "85i 52 77 99 124 160 188 265 365 446 537 805", "structure_Å": "F1 0.00 0.00 2.38; Si2 1.21 -0.78 1.65; F3 0.30 -2.34 1.86; Cl4 2.69 -1.02 3.07; Ni(s) 1.61 -1.30 -0.62; Si(s) -0.30 -2.47 -0.01; Si(s) 1.68 1.03 0.06"}}, "run_times": ["a search for a fragment's poses with the learned potential PET-MAD (112 atoms): 872 s on 16 vCPUs (AMD EPYC).", "a search for a step's saddles with the learned potential PET-MAD (112 atoms): 2,085 s on 16 vCPUs (AMD EPYC).", "rev-vdW-DF2 search for a saddle and its ends in our DFT code, with the learned potential PET-MAD choosing the steps, 2 runs (112 atoms): 507 to 855 s each on 16 vCPUs (AMD EPYC, Intel Xeon).", "rev-vdW-DF2 relaxation of a slab in our DFT code (108 atoms): 33 s on 16 vCPUs (AMD EPYC).", "rev-vdW-DF2 single point on a slab in our DFT code, with a search for lower electronic states, 3 runs (108 to 112 atoms): 26 to 359 s each on 16 vCPUs (AMD EPYC).", "r²SCAN+rVV10 single point on a slab in our DFT code, with a search for lower electronic states, 2 runs (108 to 112 atoms): 128 to 175 s each on 16 vCPUs (AMD EPYC).", "optB88-vdW single point on a slab in our DFT code, with a search for lower electronic states, 2 runs (108 to 112 atoms): 47 to 116 s each on 16 vCPUs (AMD EPYC, Intel Xeon).", "RPBE single point on a slab in our DFT code, with a search for lower electronic states, 2 runs (108 to 112 atoms): 45 to 56 s each on 16 vCPUs (AMD EPYC).", "searches for saddles and their ends with a learned potential, and not DFT (112 atoms): 13 s on one shared H100.", "rev-vdW-DF2 force constants of an adsorbate by finite differences in our DFT code (112 atoms): 1,548 s on 16 vCPUs (Intel Xeon)."]}